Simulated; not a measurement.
{"series": "XPS shifts: pairs of H in oxygen vacancies in amorphous InGaZnO₄ of low density (4.75 g/cm³)", "what_changes": "the site", "about": "These values are gathered from the members' own records, and the series may have further members that aren't given here. A pair of members is compared in the methods that have both. The methods disagree on it if two put it in opposite orders, each by more than any stated margin, and it's otherwise too close to tell if one is within that margin. Signs are counted likewise. A percentage is null where the mean size is within the margin. Agreement between methods doesn't show that they're right.", "quantities": [{"quantity": "the change from the perfect film in the mean initial-state shift of the O within 4 Å of the defect at charge 0, in eV", "methods_and_checks": ["Plane-wave PAW DFT in VASP 6.6.1, with the potentials In_d, Ga_d_GW, Zn, O and H, at 450 eV, in a periodic amorphous cell of about 72 metal atoms, made self-consistent at the one k-point (¼, ¼, ¼). Each run begins with a rough one in PBEsol, which in a charged cell gives a BRMIX warning, as it starts from neutral atoms. Every run is a single point at a structure that r²SCAN relaxed in our DFT code, in a cell that a learned potential had quenched. A defect's structure is a minimum from a search about one site. It needn't be the lowest there, nor its charge the stable one. The cell has one defect for about 100 O, and a uniform background cancels any charge. Its O are matched to the perfect film's by the least movement, which also names any vacant site, and a distance from the defect is from the nearest of that site and its H. r²SCAN and LAK are meta-GGAs, and HSE06 is a screened hybrid. A shift is a core electron's binding energy, as XPS sees it, less its element's mean in the perfect cell. An initial-state shift has no hole, and is that of the depth of r²SCAN's 1s level, for the metals too. A shift with the hole comes from the cost in total energy of taking an electron from one atom's O 1s, In 3d, Ga 2p or Zn 2p shell and out of the cell, while the valence electrons relax, without spin, and the atoms and the other core electrons are held. That cost less the 1s level's depth is set against its mean over eight O, or two atoms of that metal, drawn at random from the perfect cell, and the difference is added to the initial-state shift. A defect's cell is aligned with the perfect one on the levels of the half of the atoms that lie furthest from the defect. The atoms described are any hydroxyl's O, the nearest metal to any H on metal and, where electrons are trapped, the nearby metal or pair of metals whose spheres gain most s electrons in r²SCAN. Beside an H, those must also match the metals that hold the electrons in our DFT code. If that leaves no O or no metal, the most changed one is added, which is that within 4 Å whose 1s level the defect moves most, up or down. In, Ga and Zn count as bonded to O within 2.65, 2.35 and 2.5 Å, and to H within 2.45, 2.2 and 2.25, and H to O within 1.3. An initial-state shift can have the wrong sign beside a defect: in our first 450 or so defects, r²SCAN's hole added 0.4 to 1.0 eV at a hydroxyl, and took 0.3 to 1.0 eV from a metal with trapped electrons, 0.2 ± 0.1 from a hydride's metal and 0.1 ± 0.2 from an O beside a vacancy. Beside a charged defect that was alone, with no free carriers, the shifts would be roughly 0.2 eV higher for each positive charge and lower for each negative one, which can be 100% of them, and that isn't added. The few drawn atoms leave the zero of the shifts with a hole unsure by about 0.04 eV, or 8% of a shift of 0.5 eV. In five defects' cells, a cutoff of 600 eV or four k-points moved r²SCAN's shifts by at most 0.01 eV, or 2% of their mean size. Between gases, such shifts were within about 5% of those of PySCF with all electrons, though each metal had only two or three gases. No larger cell was tried, and no second code has repeated a film. Against hydroxyls' measured O 1s shifts in eight crystalline hydroxides and oxyhydroxides, r²SCAN's were 14% (0.16 eV) off on average, mostly too small, which passes our bar of 25%. LAK's and HSE06's were 12% off. In amorphous InGaZnO₄, ZnGa₂O₄ and ZnAl₂O₄, seven separations of O 1s from a metal's line, less the same in that metal's own oxide, were 92% (0.23 eV) off in r²SCAN, which misses that bar, though the sources themselves scatter by 0.1 to 0.3 eV. The shifts of metal–metal bonds in GaSe and InSe had the right sign and were 33% too small, but are too few for a test. No shift at a vacancy or a hydride was checked."], "members": [{"member": "cell 1, site 149", "r²SCAN": 0.05}, {"member": "cell 2, site 135", "r²SCAN": -0.13}, {"member": "cell 3, site 119", "note": "Its form lies over another that a wider search found at its site.", "r²SCAN": -0.06}, {"member": "cell 3, site 119, from a later search", "note": "Its form leaves a lasting rearrangement of the film.", "r²SCAN": 0.11}, {"member": "cell 4, site 97", "r²SCAN": 0.0}, {"member": "cell 5, site 150", "r²SCAN": -0.03}, {"member": "cell 6, site 102", "r²SCAN": 0.04}, {"member": "cell 7, site 148", "r²SCAN": -0.01}, {"member": "cell 8, site 99", "note": "Its form lies over another that a wider search found at its site.", "r²SCAN": 0.0}, {"member": "cell 8, site 99, from a later search", "note": "Its form leaves a lasting rearrangement of the film.", "r²SCAN": 0.1}]}, {"quantity": "the change from the perfect film in the number of the cell's O with an initial-state shift of over +0.8 eV at charge 0", "methods_and_checks": ["Plane-wave PAW DFT in VASP 6.6.1, with the potentials In_d, Ga_d_GW, Zn, O and H, at 450 eV, in a periodic amorphous cell of about 72 metal atoms, made self-consistent at the one k-point (¼, ¼, ¼). Each run begins with a rough one in PBEsol, which in a charged cell gives a BRMIX warning, as it starts from neutral atoms. Every run is a single point at a structure that r²SCAN relaxed in our DFT code, in a cell that a learned potential had quenched. A defect's structure is a minimum from a search about one site. It needn't be the lowest there, nor its charge the stable one. The cell has one defect for about 100 O, and a uniform background cancels any charge. Its O are matched to the perfect film's by the least movement, which also names any vacant site, and a distance from the defect is from the nearest of that site and its H. r²SCAN and LAK are meta-GGAs, and HSE06 is a screened hybrid. A shift is a core electron's binding energy, as XPS sees it, less its element's mean in the perfect cell. An initial-state shift has no hole, and is that of the depth of r²SCAN's 1s level, for the metals too. A shift with the hole comes from the cost in total energy of taking an electron from one atom's O 1s, In 3d, Ga 2p or Zn 2p shell and out of the cell, while the valence electrons relax, without spin, and the atoms and the other core electrons are held. That cost less the 1s level's depth is set against its mean over eight O, or two atoms of that metal, drawn at random from the perfect cell, and the difference is added to the initial-state shift. A defect's cell is aligned with the perfect one on the levels of the half of the atoms that lie furthest from the defect. The atoms described are any hydroxyl's O, the nearest metal to any H on metal and, where electrons are trapped, the nearby metal or pair of metals whose spheres gain most s electrons in r²SCAN. Beside an H, those must also match the metals that hold the electrons in our DFT code. If that leaves no O or no metal, the most changed one is added, which is that within 4 Å whose 1s level the defect moves most, up or down. In, Ga and Zn count as bonded to O within 2.65, 2.35 and 2.5 Å, and to H within 2.45, 2.2 and 2.25, and H to O within 1.3. An initial-state shift can have the wrong sign beside a defect: in our first 450 or so defects, r²SCAN's hole added 0.4 to 1.0 eV at a hydroxyl, and took 0.3 to 1.0 eV from a metal with trapped electrons, 0.2 ± 0.1 from a hydride's metal and 0.1 ± 0.2 from an O beside a vacancy. Beside a charged defect that was alone, with no free carriers, the shifts would be roughly 0.2 eV higher for each positive charge and lower for each negative one, which can be 100% of them, and that isn't added. The few drawn atoms leave the zero of the shifts with a hole unsure by about 0.04 eV, or 8% of a shift of 0.5 eV. In five defects' cells, a cutoff of 600 eV or four k-points moved r²SCAN's shifts by at most 0.01 eV, or 2% of their mean size. Between gases, such shifts were within about 5% of those of PySCF with all electrons, though each metal had only two or three gases. No larger cell was tried, and no second code has repeated a film. Against hydroxyls' measured O 1s shifts in eight crystalline hydroxides and oxyhydroxides, r²SCAN's were 14% (0.16 eV) off on average, mostly too small, which passes our bar of 25%. LAK's and HSE06's were 12% off. In amorphous InGaZnO₄, ZnGa₂O₄ and ZnAl₂O₄, seven separations of O 1s from a metal's line, less the same in that metal's own oxide, were 92% (0.23 eV) off in r²SCAN, which misses that bar, though the sources themselves scatter by 0.1 to 0.3 eV. The shifts of metal–metal bonds in GaSe and InSe had the right sign and were 33% too small, but are too few for a test. No shift at a vacancy or a hydride was checked."], "members": [{"member": "cell 1, site 149", "r²SCAN": 0.0}, {"member": "cell 2, site 135", "r²SCAN": -2.0}, {"member": "cell 3, site 119", "note": "Its form lies over another that a wider search found at its site.", "r²SCAN": 0.0}, {"member": "cell 3, site 119, from a later search", "note": "Its form leaves a lasting rearrangement of the film.", "r²SCAN": -1.0}, {"member": "cell 4, site 97", "r²SCAN": 0.0}, {"member": "cell 5, site 150", "r²SCAN": 1.0}, {"member": "cell 6, site 102", "r²SCAN": 1.0}, {"member": "cell 7, site 148", "r²SCAN": 0.0}, {"member": "cell 8, site 99", "note": "Its form lies over another that a wider search found at its site.", "r²SCAN": 0.0}, {"member": "cell 8, site 99, from a later search", "note": "Its form leaves a lasting rearrangement of the film.", "r²SCAN": 0.0}]}, {"quantity": "the change from the perfect film in the mean initial-state shift of the O other than a hydroxyl's within 4 Å of the defect at charge +2, in eV", "methods_and_checks": ["Plane-wave PAW DFT in VASP 6.6.1, with the potentials In_d, Ga_d_GW, Zn, O and H, at 450 eV, in a periodic amorphous cell of about 72 metal atoms, made self-consistent at the one k-point (¼, ¼, ¼). Each run begins with a rough one in PBEsol, which in a charged cell gives a BRMIX warning, as it starts from neutral atoms. Every run is a single point at a structure that r²SCAN relaxed in our DFT code, in a cell that a learned potential had quenched. A defect's structure is a minimum from a search about one site. It needn't be the lowest there, nor its charge the stable one. The cell has one defect for about 100 O, and a uniform background cancels any charge. Its O are matched to the perfect film's by the least movement, which also names any vacant site, and a distance from the defect is from the nearest of that site and its H. r²SCAN and LAK are meta-GGAs, and HSE06 is a screened hybrid. A shift is a core electron's binding energy, as XPS sees it, less its element's mean in the perfect cell. An initial-state shift has no hole, and is that of the depth of r²SCAN's 1s level, for the metals too. A shift with the hole comes from the cost in total energy of taking an electron from one atom's O 1s, In 3d, Ga 2p or Zn 2p shell and out of the cell, while the valence electrons relax, without spin, and the atoms and the other core electrons are held. That cost less the 1s level's depth is set against its mean over eight O, or two atoms of that metal, drawn at random from the perfect cell, and the difference is added to the initial-state shift. A defect's cell is aligned with the perfect one on the levels of the half of the atoms that lie furthest from the defect. The atoms described are any hydroxyl's O, the nearest metal to any H on metal and, where electrons are trapped, the nearby metal or pair of metals whose spheres gain most s electrons in r²SCAN. Beside an H, those must also match the metals that hold the electrons in our DFT code. If that leaves no O or no metal, the most changed one is added, which is that within 4 Å whose 1s level the defect moves most, up or down. In, Ga and Zn count as bonded to O within 2.65, 2.35 and 2.5 Å, and to H within 2.45, 2.2 and 2.25, and H to O within 1.3. An initial-state shift can have the wrong sign beside a defect: in our first 450 or so defects, r²SCAN's hole added 0.4 to 1.0 eV at a hydroxyl, and took 0.3 to 1.0 eV from a metal with trapped electrons, 0.2 ± 0.1 from a hydride's metal and 0.1 ± 0.2 from an O beside a vacancy. Beside a charged defect that was alone, with no free carriers, the shifts would be roughly 0.2 eV higher for each positive charge and lower for each negative one, which can be 100% of them, and that isn't added. The few drawn atoms leave the zero of the shifts with a hole unsure by about 0.04 eV, or 8% of a shift of 0.5 eV. In five defects' cells, a cutoff of 600 eV or four k-points moved r²SCAN's shifts by at most 0.01 eV, or 2% of their mean size. Between gases, such shifts were within about 5% of those of PySCF with all electrons, though each metal had only two or three gases. No larger cell was tried, and no second code has repeated a film. Against hydroxyls' measured O 1s shifts in eight crystalline hydroxides and oxyhydroxides, r²SCAN's were 14% (0.16 eV) off on average, mostly too small, which passes our bar of 25%. LAK's and HSE06's were 12% off. In amorphous InGaZnO₄, ZnGa₂O₄ and ZnAl₂O₄, seven separations of O 1s from a metal's line, less the same in that metal's own oxide, were 92% (0.23 eV) off in r²SCAN, which misses that bar, though the sources themselves scatter by 0.1 to 0.3 eV. The shifts of metal–metal bonds in GaSe and InSe had the right sign and were 33% too small, but are too few for a test. No shift at a vacancy or a hydride was checked."], "members": [{"member": "cell 1, site 149"}, {"member": "cell 2, site 135", "r²SCAN": 0.25}, {"member": "cell 3, site 119", "r²SCAN": 0.19}, {"member": "cell 4, site 97", "note": "Its form leaves a lasting rearrangement of the film.", "r²SCAN": 0.24}, {"member": "cell 5, site 150", "r²SCAN": 0.27}, {"member": "cell 6, site 102", "r²SCAN": 0.31}, {"member": "cell 7, site 148", "r²SCAN": 0.21}, {"member": "cell 8, site 99"}]}, {"quantity": "the change from the perfect film in the number of the cell's O other than a hydroxyl's with an initial-state shift of over +0.8 eV at charge +2", "methods_and_checks": ["Plane-wave PAW DFT in VASP 6.6.1, with the potentials In_d, Ga_d_GW, Zn, O and H, at 450 eV, in a periodic amorphous cell of about 72 metal atoms, made self-consistent at the one k-point (¼, ¼, ¼). Each run begins with a rough one in PBEsol, which in a charged cell gives a BRMIX warning, as it starts from neutral atoms. Every run is a single point at a structure that r²SCAN relaxed in our DFT code, in a cell that a learned potential had quenched. A defect's structure is a minimum from a search about one site. It needn't be the lowest there, nor its charge the stable one. The cell has one defect for about 100 O, and a uniform background cancels any charge. Its O are matched to the perfect film's by the least movement, which also names any vacant site, and a distance from the defect is from the nearest of that site and its H. r²SCAN and LAK are meta-GGAs, and HSE06 is a screened hybrid. A shift is a core electron's binding energy, as XPS sees it, less its element's mean in the perfect cell. An initial-state shift has no hole, and is that of the depth of r²SCAN's 1s level, for the metals too. A shift with the hole comes from the cost in total energy of taking an electron from one atom's O 1s, In 3d, Ga 2p or Zn 2p shell and out of the cell, while the valence electrons relax, without spin, and the atoms and the other core electrons are held. That cost less the 1s level's depth is set against its mean over eight O, or two atoms of that metal, drawn at random from the perfect cell, and the difference is added to the initial-state shift. A defect's cell is aligned with the perfect one on the levels of the half of the atoms that lie furthest from the defect. The atoms described are any hydroxyl's O, the nearest metal to any H on metal and, where electrons are trapped, the nearby metal or pair of metals whose spheres gain most s electrons in r²SCAN. Beside an H, those must also match the metals that hold the electrons in our DFT code. If that leaves no O or no metal, the most changed one is added, which is that within 4 Å whose 1s level the defect moves most, up or down. In, Ga and Zn count as bonded to O within 2.65, 2.35 and 2.5 Å, and to H within 2.45, 2.2 and 2.25, and H to O within 1.3. An initial-state shift can have the wrong sign beside a defect: in our first 450 or so defects, r²SCAN's hole added 0.4 to 1.0 eV at a hydroxyl, and took 0.3 to 1.0 eV from a metal with trapped electrons, 0.2 ± 0.1 from a hydride's metal and 0.1 ± 0.2 from an O beside a vacancy. Beside a charged defect that was alone, with no free carriers, the shifts would be roughly 0.2 eV higher for each positive charge and lower for each negative one, which can be 100% of them, and that isn't added. The few drawn atoms leave the zero of the shifts with a hole unsure by about 0.04 eV, or 8% of a shift of 0.5 eV. In five defects' cells, a cutoff of 600 eV or four k-points moved r²SCAN's shifts by at most 0.01 eV, or 2% of their mean size. Between gases, such shifts were within about 5% of those of PySCF with all electrons, though each metal had only two or three gases. No larger cell was tried, and no second code has repeated a film. Against hydroxyls' measured O 1s shifts in eight crystalline hydroxides and oxyhydroxides, r²SCAN's were 14% (0.16 eV) off on average, mostly too small, which passes our bar of 25%. LAK's and HSE06's were 12% off. In amorphous InGaZnO₄, ZnGa₂O₄ and ZnAl₂O₄, seven separations of O 1s from a metal's line, less the same in that metal's own oxide, were 92% (0.23 eV) off in r²SCAN, which misses that bar, though the sources themselves scatter by 0.1 to 0.3 eV. The shifts of metal–metal bonds in GaSe and InSe had the right sign and were 33% too small, but are too few for a test. No shift at a vacancy or a hydride was checked."], "members": [{"member": "cell 1, site 149", "r²SCAN": 0.0}, {"member": "cell 2, site 135", "r²SCAN": 2.0}, {"member": "cell 3, site 119", "r²SCAN": 0.0}, {"member": "cell 4, site 97", "note": "Its form leaves a lasting rearrangement of the film.", "r²SCAN": 1.0}, {"member": "cell 5, site 150", "r²SCAN": 3.0}, {"member": "cell 6, site 102", "r²SCAN": 0.0}, {"member": "cell 7, site 148", "r²SCAN": 3.0}, {"member": "cell 8, site 99", "r²SCAN": 3.0}]}, {"quantity": "the Ga 2p shift of the nearest metal to an H on metal at charge 0, with the hole, in eV", "methods_and_checks": ["Plane-wave PAW DFT in VASP 6.6.1, with the potentials In_d, Ga_d_GW, Zn, O and H, at 450 eV, in a periodic amorphous cell of about 72 metal atoms, made self-consistent at the one k-point (¼, ¼, ¼). Each run begins with a rough one in PBEsol, which in a charged cell gives a BRMIX warning, as it starts from neutral atoms. Every run is a single point at a structure that r²SCAN relaxed in our DFT code, in a cell that a learned potential had quenched. A defect's structure is a minimum from a search about one site. It needn't be the lowest there, nor its charge the stable one. The cell has one defect for about 100 O, and a uniform background cancels any charge. Its O are matched to the perfect film's by the least movement, which also names any vacant site, and a distance from the defect is from the nearest of that site and its H. r²SCAN and LAK are meta-GGAs, and HSE06 is a screened hybrid. A shift is a core electron's binding energy, as XPS sees it, less its element's mean in the perfect cell. An initial-state shift has no hole, and is that of the depth of r²SCAN's 1s level, for the metals too. A shift with the hole comes from the cost in total energy of taking an electron from one atom's O 1s, In 3d, Ga 2p or Zn 2p shell and out of the cell, while the valence electrons relax, without spin, and the atoms and the other core electrons are held. That cost less the 1s level's depth is set against its mean over eight O, or two atoms of that metal, drawn at random from the perfect cell, and the difference is added to the initial-state shift. A defect's cell is aligned with the perfect one on the levels of the half of the atoms that lie furthest from the defect. The atoms described are any hydroxyl's O, the nearest metal to any H on metal and, where electrons are trapped, the nearby metal or pair of metals whose spheres gain most s electrons in r²SCAN. Beside an H, those must also match the metals that hold the electrons in our DFT code. If that leaves no O or no metal, the most changed one is added, which is that within 4 Å whose 1s level the defect moves most, up or down. In, Ga and Zn count as bonded to O within 2.65, 2.35 and 2.5 Å, and to H within 2.45, 2.2 and 2.25, and H to O within 1.3. An initial-state shift can have the wrong sign beside a defect: in our first 450 or so defects, r²SCAN's hole added 0.4 to 1.0 eV at a hydroxyl, and took 0.3 to 1.0 eV from a metal with trapped electrons, 0.2 ± 0.1 from a hydride's metal and 0.1 ± 0.2 from an O beside a vacancy. Beside a charged defect that was alone, with no free carriers, the shifts would be roughly 0.2 eV higher for each positive charge and lower for each negative one, which can be 100% of them, and that isn't added. The few drawn atoms leave the zero of the shifts with a hole unsure by about 0.04 eV, or 8% of a shift of 0.5 eV. In five defects' cells, a cutoff of 600 eV or four k-points moved r²SCAN's shifts by at most 0.01 eV, or 2% of their mean size. Between gases, such shifts were within about 5% of those of PySCF with all electrons, though each metal had only two or three gases. No larger cell was tried, and no second code has repeated a film. Against hydroxyls' measured O 1s shifts in eight crystalline hydroxides and oxyhydroxides, r²SCAN's were 14% (0.16 eV) off on average, mostly too small, which passes our bar of 25%. LAK's and HSE06's were 12% off. In amorphous InGaZnO₄, ZnGa₂O₄ and ZnAl₂O₄, seven separations of O 1s from a metal's line, less the same in that metal's own oxide, were 92% (0.23 eV) off in r²SCAN, which misses that bar, though the sources themselves scatter by 0.1 to 0.3 eV. The shifts of metal–metal bonds in GaSe and InSe had the right sign and were 33% too small, but are too few for a test. No shift at a vacancy or a hydride was checked."], "members": [{"member": "cell 1, site 149, Ga 39 (3 O and 1 H)", "r²SCAN": -0.18, "LAK": -0.2, "HSE06": -0.19}, {"member": "cell 2, site 135, Ga 38 (3 O and 2 H)", "r²SCAN": -0.02, "LAK": -0.01, "HSE06": -0.01}, {"member": "cell 3, site 119, from a later search, Ga 46 (3 O and 1 H)", "note": "Its form leaves a lasting rearrangement of the film.", "r²SCAN": 0.07, "LAK": 0.06, "HSE06": 0.09}, {"member": "cell 5, site 150, Ga 28 (3 O and 1 H)", "r²SCAN": 0.29, "LAK": 0.29, "HSE06": 0.3}, {"member": "cell 6, site 102, Ga 34 (3 O and 1 H)", "r²SCAN": -0.24, "LAK": -0.22, "HSE06": -0.25}, {"member": "cell 7, site 148, Ga 44 (3 O and 1 H)", "r²SCAN": -0.13, "LAK": -0.12, "HSE06": -0.18}, {"member": "cell 8, site 99, Ga 42 (3 O and 1 H)", "note": "Its form lies over another that a wider search found at its site.", "r²SCAN": 0.09, "LAK": 0.11, "HSE06": 0.1}, {"member": "cell 8, site 99, from a later search, Ga 42 (3 O and 1 H)", "note": "Its form leaves a lasting rearrangement of the film.", "r²SCAN": 0.18, "LAK": 0.2, "HSE06": 0.2}], "agreement": {"margin": 0.05, "all methods": {"on_each_member's_sign": {"agree": 7, "disagree": 0, "too_close_to_tell": 1}, "on_each_pair's_order": {"agree": 25, "disagree": 0, "too_close_to_tell": 3}}, "LAK against r²SCAN": {"on_each_member's_sign": {"agree": 7, "disagree": 0, "too_close_to_tell": 1}, "on_each_pair's_order": {"agree": 25, "disagree": 0, "too_close_to_tell": 3}, "mean_difference": 0.00625, "mean_absolute_difference_as_percent_of_the_mean_size": 9.2, "mean_absolute_difference_in_changes_between_members_as_percent_of_their_mean_size": 7.8}, "HSE06 against r²SCAN": {"on_each_member's_sign": {"agree": 7, "disagree": 0, "too_close_to_tell": 1}, "on_each_pair's_order": {"agree": 26, "disagree": 0, "too_close_to_tell": 2}, "mean_difference": 0.0, "mean_absolute_difference_as_percent_of_the_mean_size": 11.7, "mean_absolute_difference_in_changes_between_members_as_percent_of_their_mean_size": 11.2}}}, {"quantity": "the Ga 2p shift of the nearest metal to an H on metal at charge +2, with the hole, in eV", "methods_and_checks": ["Plane-wave PAW DFT in VASP 6.6.1, with the potentials In_d, Ga_d_GW, Zn, O and H, at 450 eV, in a periodic amorphous cell of about 72 metal atoms, made self-consistent at the one k-point (¼, ¼, ¼). Each run begins with a rough one in PBEsol, which in a charged cell gives a BRMIX warning, as it starts from neutral atoms. Every run is a single point at a structure that r²SCAN relaxed in our DFT code, in a cell that a learned potential had quenched. A defect's structure is a minimum from a search about one site. It needn't be the lowest there, nor its charge the stable one. The cell has one defect for about 100 O, and a uniform background cancels any charge. Its O are matched to the perfect film's by the least movement, which also names any vacant site, and a distance from the defect is from the nearest of that site and its H. r²SCAN and LAK are meta-GGAs, and HSE06 is a screened hybrid. A shift is a core electron's binding energy, as XPS sees it, less its element's mean in the perfect cell. An initial-state shift has no hole, and is that of the depth of r²SCAN's 1s level, for the metals too. A shift with the hole comes from the cost in total energy of taking an electron from one atom's O 1s, In 3d, Ga 2p or Zn 2p shell and out of the cell, while the valence electrons relax, without spin, and the atoms and the other core electrons are held. That cost less the 1s level's depth is set against its mean over eight O, or two atoms of that metal, drawn at random from the perfect cell, and the difference is added to the initial-state shift. A defect's cell is aligned with the perfect one on the levels of the half of the atoms that lie furthest from the defect. The atoms described are any hydroxyl's O, the nearest metal to any H on metal and, where electrons are trapped, the nearby metal or pair of metals whose spheres gain most s electrons in r²SCAN. Beside an H, those must also match the metals that hold the electrons in our DFT code. If that leaves no O or no metal, the most changed one is added, which is that within 4 Å whose 1s level the defect moves most, up or down. In, Ga and Zn count as bonded to O within 2.65, 2.35 and 2.5 Å, and to H within 2.45, 2.2 and 2.25, and H to O within 1.3. An initial-state shift can have the wrong sign beside a defect: in our first 450 or so defects, r²SCAN's hole added 0.4 to 1.0 eV at a hydroxyl, and took 0.3 to 1.0 eV from a metal with trapped electrons, 0.2 ± 0.1 from a hydride's metal and 0.1 ± 0.2 from an O beside a vacancy. Beside a charged defect that was alone, with no free carriers, the shifts would be roughly 0.2 eV higher for each positive charge and lower for each negative one, which can be 100% of them, and that isn't added. The few drawn atoms leave the zero of the shifts with a hole unsure by about 0.04 eV, or 8% of a shift of 0.5 eV. In five defects' cells, a cutoff of 600 eV or four k-points moved r²SCAN's shifts by at most 0.01 eV, or 2% of their mean size. Between gases, such shifts were within about 5% of those of PySCF with all electrons, though each metal had only two or three gases. No larger cell was tried, and no second code has repeated a film. Against hydroxyls' measured O 1s shifts in eight crystalline hydroxides and oxyhydroxides, r²SCAN's were 14% (0.16 eV) off on average, mostly too small, which passes our bar of 25%. LAK's and HSE06's were 12% off. In amorphous InGaZnO₄, ZnGa₂O₄ and ZnAl₂O₄, seven separations of O 1s from a metal's line, less the same in that metal's own oxide, were 92% (0.23 eV) off in r²SCAN, which misses that bar, though the sources themselves scatter by 0.1 to 0.3 eV. The shifts of metal–metal bonds in GaSe and InSe had the right sign and were 33% too small, but are too few for a test. No shift at a vacancy or a hydride was checked."], "members": [{"member": "cell 1, site 149, Ga 39 (3 O and 1 H)", "r²SCAN": 0.09, "LAK": 0.09, "HSE06": 0.1}, {"member": "cell 2, site 135, Ga 38 (3 O and 1 H)", "r²SCAN": 1.21, "LAK": 1.23, "HSE06": 1.27}, {"member": "cell 5, site 150, Ga 28 (3 O and 1 H)", "r²SCAN": 0.46, "HSE06": 0.49}, {"member": "cell 6, site 102, Ga 34 (3 O and 1 H)", "r²SCAN": 0.19, "LAK": 0.21, "HSE06": 0.23}, {"member": "cell 7, site 148, Ga 44 (3 O and 1 H)", "r²SCAN": 0.97, "LAK": 1.04, "HSE06": 1.01}, {"member": "cell 8, site 99, Ga 42 (3 O and 1 H)"}]}, {"quantity": "the In 3d shift of the nearest metal to an H on metal at charge 0, with the hole, in eV", "methods_and_checks": ["Plane-wave PAW DFT in VASP 6.6.1, with the potentials In_d, Ga_d_GW, Zn, O and H, at 450 eV, in a periodic amorphous cell of about 72 metal atoms, made self-consistent at the one k-point (¼, ¼, ¼). Each run begins with a rough one in PBEsol, which in a charged cell gives a BRMIX warning, as it starts from neutral atoms. Every run is a single point at a structure that r²SCAN relaxed in our DFT code, in a cell that a learned potential had quenched. A defect's structure is a minimum from a search about one site. It needn't be the lowest there, nor its charge the stable one. The cell has one defect for about 100 O, and a uniform background cancels any charge. Its O are matched to the perfect film's by the least movement, which also names any vacant site, and a distance from the defect is from the nearest of that site and its H. r²SCAN and LAK are meta-GGAs, and HSE06 is a screened hybrid. A shift is a core electron's binding energy, as XPS sees it, less its element's mean in the perfect cell. An initial-state shift has no hole, and is that of the depth of r²SCAN's 1s level, for the metals too. A shift with the hole comes from the cost in total energy of taking an electron from one atom's O 1s, In 3d, Ga 2p or Zn 2p shell and out of the cell, while the valence electrons relax, without spin, and the atoms and the other core electrons are held. That cost less the 1s level's depth is set against its mean over eight O, or two atoms of that metal, drawn at random from the perfect cell, and the difference is added to the initial-state shift. A defect's cell is aligned with the perfect one on the levels of the half of the atoms that lie furthest from the defect. The atoms described are any hydroxyl's O, the nearest metal to any H on metal and, where electrons are trapped, the nearby metal or pair of metals whose spheres gain most s electrons in r²SCAN. Beside an H, those must also match the metals that hold the electrons in our DFT code. If that leaves no O or no metal, the most changed one is added, which is that within 4 Å whose 1s level the defect moves most, up or down. In, Ga and Zn count as bonded to O within 2.65, 2.35 and 2.5 Å, and to H within 2.45, 2.2 and 2.25, and H to O within 1.3. An initial-state shift can have the wrong sign beside a defect: in our first 450 or so defects, r²SCAN's hole added 0.4 to 1.0 eV at a hydroxyl, and took 0.3 to 1.0 eV from a metal with trapped electrons, 0.2 ± 0.1 from a hydride's metal and 0.1 ± 0.2 from an O beside a vacancy. Beside a charged defect that was alone, with no free carriers, the shifts would be roughly 0.2 eV higher for each positive charge and lower for each negative one, which can be 100% of them, and that isn't added. The few drawn atoms leave the zero of the shifts with a hole unsure by about 0.04 eV, or 8% of a shift of 0.5 eV. In five defects' cells, a cutoff of 600 eV or four k-points moved r²SCAN's shifts by at most 0.01 eV, or 2% of their mean size. Between gases, such shifts were within about 5% of those of PySCF with all electrons, though each metal had only two or three gases. No larger cell was tried, and no second code has repeated a film. Against hydroxyls' measured O 1s shifts in eight crystalline hydroxides and oxyhydroxides, r²SCAN's were 14% (0.16 eV) off on average, mostly too small, which passes our bar of 25%. LAK's and HSE06's were 12% off. In amorphous InGaZnO₄, ZnGa₂O₄ and ZnAl₂O₄, seven separations of O 1s from a metal's line, less the same in that metal's own oxide, were 92% (0.23 eV) off in r²SCAN, which misses that bar, though the sources themselves scatter by 0.1 to 0.3 eV. The shifts of metal–metal bonds in GaSe and InSe had the right sign and were 33% too small, but are too few for a test. No shift at a vacancy or a hydride was checked."], "members": [{"member": "cell 1, site 149, In 23 (3 O and 1 H)", "r²SCAN": 0.03, "LAK": 0.01, "HSE06": -0.02}, {"member": "cell 4, site 97, In 18 (3 O and 1 H)", "r²SCAN": 0.24, "LAK": 0.24, "HSE06": 0.23}, {"member": "cell 5, site 150, In 6 (5 O and 1 H)", "r²SCAN": -0.12, "LAK": -0.12, "HSE06": -0.16}, {"member": "cell 7, site 148, In 17 (4 O and 1 H)", "r²SCAN": 0.08, "LAK": 0.11, "HSE06": 0.07}, {"member": "cell 8, site 99, In 16 (4 O and 1 H)", "note": "Its form lies over another that a wider search found at its site.", "r²SCAN": 0.23, "LAK": 0.29, "HSE06": 0.23}, {"member": "cell 8, site 99, from a later search, In 16 (4 O and 1 H)", "note": "Its form leaves a lasting rearrangement of the film.", "r²SCAN": 0.31, "LAK": 0.35, "HSE06": 0.31}], "agreement": {"margin": 0.05, "all methods": {"on_each_member's_sign": {"agree": 5, "disagree": 0, "too_close_to_tell": 1}, "on_each_pair's_order": {"agree": 13, "disagree": 0, "too_close_to_tell": 2}}, "LAK against r²SCAN": {"on_each_member's_sign": {"agree": 5, "disagree": 0, "too_close_to_tell": 1}, "on_each_pair's_order": {"agree": 13, "disagree": 0, "too_close_to_tell": 2}, "mean_difference": 0.0183, "mean_absolute_difference_as_percent_of_the_mean_size": 14.9, "mean_absolute_difference_in_changes_between_members_as_percent_of_their_mean_size": 18.8}, "HSE06 against r²SCAN": {"on_each_member's_sign": {"agree": 5, "disagree": 0, "too_close_to_tell": 1}, "on_each_pair's_order": {"agree": 13, "disagree": 0, "too_close_to_tell": 2}, "mean_difference": -0.0183, "mean_absolute_difference_as_percent_of_the_mean_size": 10.9, "mean_absolute_difference_in_changes_between_members_as_percent_of_their_mean_size": 12.6}}}, {"quantity": "the O 1s shift of the most changed O within 4 Å at charge 0, with the hole, in eV", "methods_and_checks": ["Plane-wave PAW DFT in VASP 6.6.1, with the potentials In_d, Ga_d_GW, Zn, O and H, at 450 eV, in a periodic amorphous cell of about 72 metal atoms, made self-consistent at the one k-point (¼, ¼, ¼). Each run begins with a rough one in PBEsol, which in a charged cell gives a BRMIX warning, as it starts from neutral atoms. Every run is a single point at a structure that r²SCAN relaxed in our DFT code, in a cell that a learned potential had quenched. A defect's structure is a minimum from a search about one site. It needn't be the lowest there, nor its charge the stable one. The cell has one defect for about 100 O, and a uniform background cancels any charge. Its O are matched to the perfect film's by the least movement, which also names any vacant site, and a distance from the defect is from the nearest of that site and its H. r²SCAN and LAK are meta-GGAs, and HSE06 is a screened hybrid. A shift is a core electron's binding energy, as XPS sees it, less its element's mean in the perfect cell. An initial-state shift has no hole, and is that of the depth of r²SCAN's 1s level, for the metals too. A shift with the hole comes from the cost in total energy of taking an electron from one atom's O 1s, In 3d, Ga 2p or Zn 2p shell and out of the cell, while the valence electrons relax, without spin, and the atoms and the other core electrons are held. That cost less the 1s level's depth is set against its mean over eight O, or two atoms of that metal, drawn at random from the perfect cell, and the difference is added to the initial-state shift. A defect's cell is aligned with the perfect one on the levels of the half of the atoms that lie furthest from the defect. The atoms described are any hydroxyl's O, the nearest metal to any H on metal and, where electrons are trapped, the nearby metal or pair of metals whose spheres gain most s electrons in r²SCAN. Beside an H, those must also match the metals that hold the electrons in our DFT code. If that leaves no O or no metal, the most changed one is added, which is that within 4 Å whose 1s level the defect moves most, up or down. In, Ga and Zn count as bonded to O within 2.65, 2.35 and 2.5 Å, and to H within 2.45, 2.2 and 2.25, and H to O within 1.3. An initial-state shift can have the wrong sign beside a defect: in our first 450 or so defects, r²SCAN's hole added 0.4 to 1.0 eV at a hydroxyl, and took 0.3 to 1.0 eV from a metal with trapped electrons, 0.2 ± 0.1 from a hydride's metal and 0.1 ± 0.2 from an O beside a vacancy. Beside a charged defect that was alone, with no free carriers, the shifts would be roughly 0.2 eV higher for each positive charge and lower for each negative one, which can be 100% of them, and that isn't added. The few drawn atoms leave the zero of the shifts with a hole unsure by about 0.04 eV, or 8% of a shift of 0.5 eV. In five defects' cells, a cutoff of 600 eV or four k-points moved r²SCAN's shifts by at most 0.01 eV, or 2% of their mean size. Between gases, such shifts were within about 5% of those of PySCF with all electrons, though each metal had only two or three gases. No larger cell was tried, and no second code has repeated a film. Against hydroxyls' measured O 1s shifts in eight crystalline hydroxides and oxyhydroxides, r²SCAN's were 14% (0.16 eV) off on average, mostly too small, which passes our bar of 25%. LAK's and HSE06's were 12% off. In amorphous InGaZnO₄, ZnGa₂O₄ and ZnAl₂O₄, seven separations of O 1s from a metal's line, less the same in that metal's own oxide, were 92% (0.23 eV) off in r²SCAN, which misses that bar, though the sources themselves scatter by 0.1 to 0.3 eV. The shifts of metal–metal bonds in GaSe and InSe had the right sign and were 33% too small, but are too few for a test. No shift at a vacancy or a hydride was checked."], "members": [{"member": "cell 1, site 149, O 74 (In2Zn)", "r²SCAN": -0.26, "LAK": -0.26, "HSE06": -0.28}, {"member": "cell 2, site 135, O 75 (Ga2Zn)", "r²SCAN": 0.62, "LAK": 0.6, "HSE06": 0.63}, {"member": "cell 3, site 119, O 76 (GaZn2)", "note": "Its form lies over another that a wider search found at its site.", "r²SCAN": -0.56, "LAK": -0.58, "HSE06": -0.59}, {"member": "cell 3, site 119, from a later search, O 117 (InGaZn)", "note": "Its form leaves a lasting rearrangement of the film.", "r²SCAN": -0.86, "LAK": -0.86, "HSE06": -0.89}, {"member": "cell 4, site 97, O 76 (InGa2Zn)", "r²SCAN": 0.03, "LAK": 0.05, "HSE06": 0.02}, {"member": "cell 5, site 150, O 108 (In3Ga)", "r²SCAN": 0.0, "LAK": -0.01, "HSE06": 0.02}, {"member": "cell 6, site 102, O 139 (InGaZn)", "r²SCAN": 0.02, "LAK": 0.04, "HSE06": 0.02}, {"member": "cell 7, site 148, O 123 (In2Ga)", "r²SCAN": -0.4, "LAK": -0.39, "HSE06": -0.39}, {"member": "cell 8, site 99, O 160 (InGa2)", "note": "Its form lies over another that a wider search found at its site.", "r²SCAN": 0.08, "LAK": 0.11, "HSE06": 0.1}, {"member": "cell 8, site 99, from a later search, O 165 (In2Ga)", "note": "Its form leaves a lasting rearrangement of the film.", "r²SCAN": 0.14, "LAK": 0.18, "HSE06": 0.18}], "agreement": {"margin": 0.05, "all methods": {"on_each_member's_sign": {"agree": 7, "disagree": 0, "too_close_to_tell": 3}, "on_each_pair's_order": {"agree": 41, "disagree": 0, "too_close_to_tell": 4}}, "LAK against r²SCAN": {"on_each_member's_sign": {"agree": 7, "disagree": 0, "too_close_to_tell": 3}, "on_each_pair's_order": {"agree": 41, "disagree": 0, "too_close_to_tell": 4}, "mean_difference": 0.007, "mean_absolute_difference_as_percent_of_the_mean_size": 5.7, "mean_absolute_difference_in_changes_between_members_as_percent_of_their_mean_size": 5.2}, "HSE06 against r²SCAN": {"on_each_member's_sign": {"agree": 7, "disagree": 0, "too_close_to_tell": 3}, "on_each_pair's_order": {"agree": 41, "disagree": 0, "too_close_to_tell": 4}, "mean_difference": 0.001, "mean_absolute_difference_as_percent_of_the_mean_size": 6.4, "mean_absolute_difference_in_changes_between_members_as_percent_of_their_mean_size": 5.8}}}, {"quantity": "the O 1s shift of a hydroxyl's O at charge +2, with the hole, in eV", "methods_and_checks": ["Plane-wave PAW DFT in VASP 6.6.1, with the potentials In_d, Ga_d_GW, Zn, O and H, at 450 eV, in a periodic amorphous cell of about 72 metal atoms, made self-consistent at the one k-point (¼, ¼, ¼). Each run begins with a rough one in PBEsol, which in a charged cell gives a BRMIX warning, as it starts from neutral atoms. Every run is a single point at a structure that r²SCAN relaxed in our DFT code, in a cell that a learned potential had quenched. A defect's structure is a minimum from a search about one site. It needn't be the lowest there, nor its charge the stable one. The cell has one defect for about 100 O, and a uniform background cancels any charge. Its O are matched to the perfect film's by the least movement, which also names any vacant site, and a distance from the defect is from the nearest of that site and its H. r²SCAN and LAK are meta-GGAs, and HSE06 is a screened hybrid. A shift is a core electron's binding energy, as XPS sees it, less its element's mean in the perfect cell. An initial-state shift has no hole, and is that of the depth of r²SCAN's 1s level, for the metals too. A shift with the hole comes from the cost in total energy of taking an electron from one atom's O 1s, In 3d, Ga 2p or Zn 2p shell and out of the cell, while the valence electrons relax, without spin, and the atoms and the other core electrons are held. That cost less the 1s level's depth is set against its mean over eight O, or two atoms of that metal, drawn at random from the perfect cell, and the difference is added to the initial-state shift. A defect's cell is aligned with the perfect one on the levels of the half of the atoms that lie furthest from the defect. The atoms described are any hydroxyl's O, the nearest metal to any H on metal and, where electrons are trapped, the nearby metal or pair of metals whose spheres gain most s electrons in r²SCAN. Beside an H, those must also match the metals that hold the electrons in our DFT code. If that leaves no O or no metal, the most changed one is added, which is that within 4 Å whose 1s level the defect moves most, up or down. In, Ga and Zn count as bonded to O within 2.65, 2.35 and 2.5 Å, and to H within 2.45, 2.2 and 2.25, and H to O within 1.3. An initial-state shift can have the wrong sign beside a defect: in our first 450 or so defects, r²SCAN's hole added 0.4 to 1.0 eV at a hydroxyl, and took 0.3 to 1.0 eV from a metal with trapped electrons, 0.2 ± 0.1 from a hydride's metal and 0.1 ± 0.2 from an O beside a vacancy. Beside a charged defect that was alone, with no free carriers, the shifts would be roughly 0.2 eV higher for each positive charge and lower for each negative one, which can be 100% of them, and that isn't added. The few drawn atoms leave the zero of the shifts with a hole unsure by about 0.04 eV, or 8% of a shift of 0.5 eV. In five defects' cells, a cutoff of 600 eV or four k-points moved r²SCAN's shifts by at most 0.01 eV, or 2% of their mean size. Between gases, such shifts were within about 5% of those of PySCF with all electrons, though each metal had only two or three gases. No larger cell was tried, and no second code has repeated a film. Against hydroxyls' measured O 1s shifts in eight crystalline hydroxides and oxyhydroxides, r²SCAN's were 14% (0.16 eV) off on average, mostly too small, which passes our bar of 25%. LAK's and HSE06's were 12% off. In amorphous InGaZnO₄, ZnGa₂O₄ and ZnAl₂O₄, seven separations of O 1s from a metal's line, less the same in that metal's own oxide, were 92% (0.23 eV) off in r²SCAN, which misses that bar, though the sources themselves scatter by 0.1 to 0.3 eV. The shifts of metal–metal bonds in GaSe and InSe had the right sign and were 33% too small, but are too few for a test. No shift at a vacancy or a hydride was checked."], "members": [{"member": "cell 1, site 149, O 86 (InZn)", "r²SCAN": 1.71, "LAK": 1.8, "HSE06": 1.75}, {"member": "cell 2, site 135, O 80 (InGa2)", "r²SCAN": 2.1, "LAK": 2.2, "HSE06": 2.15}, {"member": "cell 3, site 119, O 121 (In2Zn)", "r²SCAN": 2.22, "LAK": 2.34, "HSE06": 2.28}, {"member": "cell 4, site 97, O 76 (GaZn)", "note": "Its form leaves a lasting rearrangement of the film.", "r²SCAN": 1.91, "HSE06": 1.94}, {"member": "cell 5, site 150, O 140 (Ga2)", "r²SCAN": 2.51, "LAK": 2.62, "HSE06": 2.56}, {"member": "cell 6, site 102, O 110 (InZn)", "r²SCAN": 1.9, "LAK": 2.02}, {"member": "cell 7, site 148, O 123 (InGa)", "r²SCAN": 2.37, "LAK": 2.52, "HSE06": 2.41}]}, {"quantity": "the Zn 2p shift of the nearest metal to an H on metal at charge 0, with the hole, in eV", "methods_and_checks": ["Plane-wave PAW DFT in VASP 6.6.1, with the potentials In_d, Ga_d_GW, Zn, O and H, at 450 eV, in a periodic amorphous cell of about 72 metal atoms, made self-consistent at the one k-point (¼, ¼, ¼). Each run begins with a rough one in PBEsol, which in a charged cell gives a BRMIX warning, as it starts from neutral atoms. Every run is a single point at a structure that r²SCAN relaxed in our DFT code, in a cell that a learned potential had quenched. A defect's structure is a minimum from a search about one site. It needn't be the lowest there, nor its charge the stable one. The cell has one defect for about 100 O, and a uniform background cancels any charge. Its O are matched to the perfect film's by the least movement, which also names any vacant site, and a distance from the defect is from the nearest of that site and its H. r²SCAN and LAK are meta-GGAs, and HSE06 is a screened hybrid. A shift is a core electron's binding energy, as XPS sees it, less its element's mean in the perfect cell. An initial-state shift has no hole, and is that of the depth of r²SCAN's 1s level, for the metals too. A shift with the hole comes from the cost in total energy of taking an electron from one atom's O 1s, In 3d, Ga 2p or Zn 2p shell and out of the cell, while the valence electrons relax, without spin, and the atoms and the other core electrons are held. That cost less the 1s level's depth is set against its mean over eight O, or two atoms of that metal, drawn at random from the perfect cell, and the difference is added to the initial-state shift. A defect's cell is aligned with the perfect one on the levels of the half of the atoms that lie furthest from the defect. The atoms described are any hydroxyl's O, the nearest metal to any H on metal and, where electrons are trapped, the nearby metal or pair of metals whose spheres gain most s electrons in r²SCAN. Beside an H, those must also match the metals that hold the electrons in our DFT code. If that leaves no O or no metal, the most changed one is added, which is that within 4 Å whose 1s level the defect moves most, up or down. In, Ga and Zn count as bonded to O within 2.65, 2.35 and 2.5 Å, and to H within 2.45, 2.2 and 2.25, and H to O within 1.3. An initial-state shift can have the wrong sign beside a defect: in our first 450 or so defects, r²SCAN's hole added 0.4 to 1.0 eV at a hydroxyl, and took 0.3 to 1.0 eV from a metal with trapped electrons, 0.2 ± 0.1 from a hydride's metal and 0.1 ± 0.2 from an O beside a vacancy. Beside a charged defect that was alone, with no free carriers, the shifts would be roughly 0.2 eV higher for each positive charge and lower for each negative one, which can be 100% of them, and that isn't added. The few drawn atoms leave the zero of the shifts with a hole unsure by about 0.04 eV, or 8% of a shift of 0.5 eV. In five defects' cells, a cutoff of 600 eV or four k-points moved r²SCAN's shifts by at most 0.01 eV, or 2% of their mean size. Between gases, such shifts were within about 5% of those of PySCF with all electrons, though each metal had only two or three gases. No larger cell was tried, and no second code has repeated a film. Against hydroxyls' measured O 1s shifts in eight crystalline hydroxides and oxyhydroxides, r²SCAN's were 14% (0.16 eV) off on average, mostly too small, which passes our bar of 25%. LAK's and HSE06's were 12% off. In amorphous InGaZnO₄, ZnGa₂O₄ and ZnAl₂O₄, seven separations of O 1s from a metal's line, less the same in that metal's own oxide, were 92% (0.23 eV) off in r²SCAN, which misses that bar, though the sources themselves scatter by 0.1 to 0.3 eV. The shifts of metal–metal bonds in GaSe and InSe had the right sign and were 33% too small, but are too few for a test. No shift at a vacancy or a hydride was checked."], "members": [{"member": "cell 2, site 135, Zn 59 (3 O and 1 H)", "r²SCAN": 0.17, "LAK": 0.15, "HSE06": 0.16}, {"member": "cell 3, site 119, Zn 54 (3 O and 1 H)", "note": "Its form lies over another that a wider search found at its site.", "r²SCAN": -0.5, "LAK": -0.54, "HSE06": -0.54}, {"member": "cell 3, site 119, Zn 55 (3 O and 1 H)", "note": "Its form lies over another that a wider search found at its site.", "r²SCAN": 0.41, "LAK": 0.44, "HSE06": 0.43}, {"member": "cell 3, site 119, from a later search, Zn 69 (3 O and 1 H)", "note": "Its form leaves a lasting rearrangement of the film.", "r²SCAN": 0.15, "LAK": 0.16, "HSE06": 0.15}, {"member": "cell 4, site 97, Zn 55 (4 O and 1 H)", "r²SCAN": 0.4, "LAK": 0.46, "HSE06": 0.4}, {"member": "cell 6, site 102, Zn 54 (4 O and 2 H)", "r²SCAN": -0.17, "LAK": -0.13, "HSE06": -0.2}], "agreement": {"margin": 0.05, "all methods": {"on_each_member's_sign": {"agree": 6, "disagree": 0}, "on_each_pair's_order": {"agree": 13, "disagree": 0, "too_close_to_tell": 2}}, "LAK against r²SCAN": {"on_each_member's_sign": {"agree": 6, "disagree": 0}, "on_each_pair's_order": {"agree": 13, "disagree": 0, "too_close_to_tell": 2}, "mean_difference": 0.0133, "mean_absolute_difference_as_percent_of_the_mean_size": 11.1, "mean_absolute_difference_in_changes_between_members_as_percent_of_their_mean_size": 11.1}, "HSE06 against r²SCAN": {"on_each_member's_sign": {"agree": 6, "disagree": 0}, "on_each_pair's_order": {"agree": 13, "disagree": 0, "too_close_to_tell": 2}, "mean_difference": -0.01, "mean_absolute_difference_as_percent_of_the_mean_size": 5.6, "mean_absolute_difference_in_changes_between_members_as_percent_of_their_mean_size": 6.4}}}]}